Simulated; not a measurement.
{"formula": "La5NiSn2", "space_group": "Pbam", "property": "relaxed structure and formation energy", "method": {"name": "r²SCAN", "program": "dft", "known_error": "On alloys and other crystals with few anions or none in our tests, it missed measured formation enthalpies by 0.05 eV per atom and volumes by 1.5% on average. Its competing phases and elements may have used any of our builds. Put on one zero, their energies agreed within 0.13 meV per atom in nine of ten, but about one magnetic run in fifty ended in another state."}, "notes": ["A learned potential took the relaxation's first steps, and DFT finished it. No distortion of lower symmetry was looked for, except any that an order of spins or orbitals brings, so the crystal may be unstable against one.", "The values with spin–orbit coupling rest on a further run, with no atom moved. All the others leave it out.", "The hull is built from a list of measured and predicted phases of these elements, in the same method. Most of those were relaxed by a learned potential and then loosely by DFT, which in a few left the potential's cell as it was.", "In our tests the cohesive energies of 22 transition metals missed by 0.4 eV per atom on average, and a compound carries its elements' errors in proportion.", "The states at the Fermi level are averaged over about 0.1 eV.", "A label such as La1 counts that element's sites, in the structure's order.", "The formation energy is relative to double hcp La, ferromagnetic fcc Ni and grey Sn.", "Our list of phases has no other structure of this formula, so none was compared.", "r²SCAN puts grey tin, the reference for Sn, about 0.1 eV per atom too far below white tin, the metal (against the real difference in Mehl et al., arXiv:2010.07168). So a metal's formation energy can be about 0.1 eV too high for each Sn atom, as our fit to measured intermetallics also finds, with a wide scatter. That changes its energy above the hull only where elemental Sn is a competing phase."], "caution": "Some of these results are doubtful; see the notes after them.", "values": {"formation_energy_eV_per_atom": -0.646, "energy_above_hull_meV_per_atom": 0, "cohesive_energy_eV_per_atom": 4.5, "band_gap_eV": 0.0, "states_at_fermi_level_per_eV_per_atom": 0.67, "unenhanced_sommerfeld_coefficient_mJ_per_K2_per_mol_of_atoms": 1.58, "density_g_per_cm3": 6.47, "volume_Å3_per_atom": 31.8, "magnetic_order": "none", "kind_of_order_is_decided_in_this_method": false, "list_of_orders": [{"order": "parallel spins", "energy_meV_per_magnetic_atom": 0}, {"order": "no moments", "energy_meV_per_magnetic_atom": 3.1}], "formation_energy_with_spin_orbit_eV_per_atom": -0.649, "band_gap_with_spin_orbit_eV": 0.0, "states_at_fermi_level_with_spin_orbit_per_eV_per_atom": 0.68, "dimensions_of_bonding": 3, "is_polar": false, "nearest_neighbours_Å": {"La–Ni": 2.87, "La–Sn": 3.29}, "neighbours": {"La1": "4 Sn at 3.29 Å and 8 La (4 at 3.68 and 4 at 3.99 Å)", "La2": "1 Ni at 2.96 Å, 4 Sn at 3.37 Å and 10 La at 3.99 to 4.28 Å", "La3": "2 Ni at 2.87 Å (110° apart), 9 La (1 at 3.28 and 8 at 3.68 to 4.23 Å) and 3 Sn (1 at 3.58, 1 at 3.61 and 1 at 3.68 Å)", "Ni": "6 La (4 at 2.87 and 2 at 2.96 Å) [octahedron, angles 70 to 110°]", "Sn": "9 La at 3.29 to 3.68 Å"}, "lowest_mixture_of_other_formulas": [{"formula": "La5Sn3", "space_group": "P6_3/mcm", "share_of_atoms": 0.6, "formation_energy_eV_per_atom": -0.832, "structure_is_from": "the Materials Project"}, {"formula": "La12Ni6Sn", "space_group": "Im-3", "share_of_atoms": 0.38, "formation_energy_eV_per_atom": -0.32, "structure_is_by_analogy": true}, {"formula": "La2NiSn", "space_group": "Pnma", "share_of_atoms": 0.02, "formation_energy_eV_per_atom": -0.668, "structure_is_by_analogy": true}], "energy_above_that_mixture_meV_per_atom": -12}, "structure": {"cell": {"a": 8.282, "b": 13.009, "c": 4.723}, "sites": [["La", "2a", 0, 0, 0], ["La", "4g", 0.1464, 0.2921, 0], ["La", "4h", 0.1732, 0.5609, 0.5], ["Ni", "2c", 0, 0.5, 0], ["Sn", "4h", 0.0704, 0.8302, 0.5]], "relaxed_in": "r²SCAN", "before_relaxation": {"source": "a guess, made by putting other elements into another crystal's structure, and relaxing or resizing it with learned potentials", "space_group": "Pbam", "cell": {"a": 8.312, "b": 12.867, "c": 4.752}, "sites": [["La", "2a", 0, 0, 0], ["La", "4g", 0.1422, 0.2953, 0], ["La", "4h", 0.1781, 0.5617, 0.5], ["Ni", "2c", 0, 0.5, 0], ["Sn", "4h", 0.0724, 0.8299, 0.5]]}}, "notes_on_the_results": {"notes": ["The relaxed crystal is itself among the listed phases, one built by analogy with a form of La₅NiGa₂.", "The magnetic order is undecided, since the lowest states are too close to rank with confidence. One of them has a net moment of 0.6 μB per formula unit, and the values are for another.", "This is the lowest state found from seven collinear starts. The list's distances and energies, per magnetic atom, are from rougher runs with fewer k-points, on the structure relaxed from parallel spins. With the two compared states relaxed and with the full k-points, this state lies 1.3 meV per magnetic atom below parallel spins. The atoms that count as magnetic here are 3/5 of the La and all of the Ni."]}, "run_times": {"relaxation_and_ground_state": ["The learned potential PET-OMat, first guess at the structure, which DFT may not use (16 atoms): 11 s on 4 vCPUs (AMD EPYC).", "r²SCAN single point, 2 runs (16 atoms): 35 s (96 k-points, light settings) and 80 s (24 k-points, spin-polarised) on 4 vCPUs (AMD EPYC).", "r²SCAN single point, 9 runs: from 16 s to 89 s (both of those: 16 atoms, 96 k-points, spin-polarised, light settings) on 16 vCPUs (AMD EPYC), summing to 6.9 min.", "r²SCAN relaxation, 2 runs (16 atoms, 96 k-points): 29 s (6 steps) and 65 s (spin-polarised, 4 steps) on 16 vCPUs (AMD EPYC).", "r²SCAN single point with band energies (16 atoms, 135 k-points, bands at 108 k-points): 36 s on 16 vCPUs (AMD EPYC).", "r²SCAN single point with density of states (16 atoms, 54 k-points, 432-point k-mesh for the density of states): 32 s on 16 vCPUs (AMD EPYC).", "r²SCAN+SOC single point with density of states (16 atoms, 54 k-points, 432-point k-mesh for the density of states): 1.8 min on 16 vCPUs (AMD EPYC).", "Together these used 3.2 vCPU-hours."]}}